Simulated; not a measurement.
{"formula": "TaW3", "space_group": "P4/mmm", "property": "relaxed structure and formation energy", "method": {"name": "r²SCAN", "program": "dft", "known_error": "On alloys and other crystals with few anions or none in our tests, it missed measured formation enthalpies by 0.05 eV per atom and volumes by 1.5% on average. Its competing phases and elements may have used one too. Put on one zero, their energies agreed within 0.13 meV per atom in nine of ten, but about one magnetic run in fifty ended in another state."}, "notes": ["A learned potential took the relaxation's first steps, and DFT finished it. No distortion of lower symmetry was looked for, except any that an order of spins or orbitals brings, so the crystal may be unstable against one.", "The values with spin–orbit coupling rest on a further run, with no atom moved. All the others leave it out.", "The hull is built from a list of measured and predicted phases of these elements, in the same method. Most of those were relaxed by a learned potential and then loosely by DFT, which in a few left the potential's cell as it was.", "In our tests the cohesive energies of 22 transition metals missed by 0.4 eV per atom on average, and a compound carries its elements' errors in proportion.", "The states at the Fermi level are averaged over about 0.1 eV.", "A label such as W1 counts that element's sites, in the structure's order.", "The formation energy is relative to bcc Ta and bcc W."], "structure": {"cell": {"a": 4.518, "c": 3.197}, "sites": [["Ta", "1a", 0, 0, 0], ["W", "1c", 0.5, 0.5, 0], ["W", "2e", 0, 0.5, 0.5]], "relaxed_in": "r²SCAN", "before_relaxation": {"source": "a calculated one from the Alexandria database", "space_group": "P4/mmm", "cell": {"a": 4.546, "c": 3.205}, "sites": [["Ta", "1a", 0, 0, 0], ["W", "1c", 0.5, 0.5, 0], ["W", "2e", 0, 0.5, 0.5]]}}, "values": {"formation_energy_eV_per_atom": -0.089, "energy_above_hull_meV_per_atom": 8, "cohesive_energy_eV_per_atom": 8.05, "band_gap_eV": 0.0, "states_at_fermi_level_per_eV_per_atom": 0.33, "unenhanced_sommerfeld_coefficient_mJ_per_K2_per_mol_of_atoms": 0.77, "density_g_per_cm3": 18.64, "volume_Å3_per_atom": 16.31, "magnetic_order": "none", "formation_energy_with_spin_orbit_eV_per_atom": -0.089, "band_gap_with_spin_orbit_eV": 0.0, "states_at_fermi_level_with_spin_orbit_per_eV_per_atom": 0.33, "dimensions_of_bonding": 3, "is_polar": false, "nearest_neighbours_Å": {"Ta–W": 2.77, "W–W": 2.77}, "neighbours": {"Ta": "12 W (8 at 2.77 and 4 at 3.19 Å) and 2 Ta at 3.20 Å", "W1": "10 W (8 at 2.77 and 2 at 3.20 Å) and 4 Ta at 3.19 Å", "W2": "4 Ta at 2.77 Å and 10 W (4 at 2.77, 4 at 3.19 and 2 at 3.20 Å)"}, "lowest_mixture_of_other_formulas": [{"formula": "TaW5", "space_group": "Cmmm", "share_of_atoms": 0.5, "formation_energy_eV_per_atom": -0.076, "structure_is_from": "Alexandria"}, {"formula": "TaW2", "space_group": "I4/mmm", "share_of_atoms": 0.5, "formation_energy_eV_per_atom": -0.119, "structure_is_from": "OQMD"}], "energy_above_that_mixture_meV_per_atom": 8}, "notes_on_the_results": {"notes": ["Another structure of this formula, one from OQMD in space group Immm, lies 3 meV per atom below the crystal, which counts as a tie, and has nearly the same volume.", "No lower state came from starting with parallel spins."]}, "run_times": {"relaxation_and_ground_state": ["The learned potential PET-MAD, first guess at the structure, which DFT may not use (4 atoms): 18 s on 4 vCPUs (AMD EPYC).", "r²SCAN single point, 4 runs (4 atoms): from 4 s (175 k-points, spin-polarised) to 6 s (504 k-points, spin-polarised, light settings) on 4 vCPUs, summing to 18 s.", "r²SCAN relaxation (4 atoms, 512 k-points, 6 steps): 5 s on 4 vCPUs (AMD EPYC).", "r²SCAN relaxation (4 atoms, 3,328 k-points, 5 steps): 9 s on 16 vCPUs (AMD EPYC).", "r²SCAN single point with band energies (4 atoms, 648 k-points, bands at 312 k-points): 9 s on 4 vCPUs (Intel Xeon).", "r²SCAN single point with density of states (4 atoms, 2,662 k-points): 14 s on 4 vCPUs (AMD EPYC).", "r²SCAN+SOC single point with density of states (4 atoms, 2,662 k-points): 19 s on 16 vCPUs (AMD EPYC).", "Together these used 12 vCPU-minutes."]}}